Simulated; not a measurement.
{"formula": "LiCoS2", "space_group": "P-3m1", "property": "effective masses", "method": {"name": "r²SCAN without spin–orbit coupling or phonons, as the bare bands' conductivity masses, averaged over each edge's carriers at 300 K", "program": "The DFT code and BoltzTraP2 26.3.1", "known_error": "We have no test on the edges of a gap that may lie between d levels, whose masses depend strongly on the functional."}, "notes": ["A carrier's mass is the harmonic mean over directions.", "The distance to the next band is the least at one k-point, among the states within 0.1 eV of the edge.", "Coordinates of k are in the reciprocal axes of the conventional cell."], "caution": "Some of these results are doubtful; see the notes after them.", "structure": {"cell": {"a": 3.383, "c": 5.724}, "sites": [["Li", "1a", 0, 0, 0], ["Co", "1b", 0, 0, 0.5], ["S", "2d", "1/3", "2/3", 0.2948]], "relaxed_in": "r²SCAN", "starting_structure": "a calculated one from the Materials Project"}, "values": {"electron_mass_mₑ": 0.85, "electron_masses_by_direction_mₑ": {"in the ab plane": 0.74, "along c": 1.2}, "electron_density_of_states_mass_mₑ": 3.6, "effective_density_of_conduction_states_at_300_K_per_cm3": 1.7e+20, "conduction_bottom_at": "near k = (0.27, 0.27, 0)", "distance_to_the_next_conduction_band_eV": 0.02, "hole_mass_mₑ": 1.5, "hole_masses_by_direction_mₑ": {"in the ab plane": 1.3, "along c": 2.2}, "hole_density_of_states_mass_mₑ": 7.4, "effective_density_of_valence_states_at_300_K_per_cm3": 5e+20, "valence_top_at": "near k = (0.13, 0.13, 0)", "distance_to_the_next_valence_band_eV": 0.12}, "ground_state": {"method": "r²SCAN", "program": "dft", "energy_above_hull_meV_per_atom": 0, "magnetic_order": "none"}, "notes_on_the_results": {"notes": ["HSE06 puts a band edge in another valley, so the masses may differ from these.", "The gap of these bands, 0.99 eV, is well under HSE06's with spin–orbit coupling, 1.79, but HSE06 can overstate the gaps of such compounds, so either may be the nearer.", "The remaining notes are on the crystal's structure and ground state.", "Learned potentials relaxed some other structures of this formula and put them higher, and DFT didn't calculate them, so one may still be lower.", "At its size, the gap in r²SCAN is typically 20 to 40% too narrow, by our tests, and can be under half the real one."]}, "run_times": {"this_property": ["r²SCAN single point with band energies, 6 runs (4 atoms, 196 k-points): from 4 s (bands at 1 k-point) to 8 s (bands at 268 k-points) on 4 vCPUs, summing to 36 s.", "BoltzTraP2, band interpolation and Boltzmann transport (4 atoms, 5 bands, 621 irreducible k-points): 18 s on 4 vCPUs (AMD EPYC).", "Together these used 3.6 vCPU-minutes."]}}